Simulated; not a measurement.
{"property": "adsorption energy", "adsorbate": "AlMe3", "adsorbate_name": "trimethylaluminium", "adsorbate_formula": "C3H9Al", "surface": "α-cristobalite SiO₂(101) with 4.9 single silanols per nm²", "series": ["Adsorption of the methylaluminium chlorides on α-cristobalite SiO₂(101) with 4.9 single silanols per nm², changing the number of Cl", "Adsorption of compounds of Al on α-cristobalite SiO₂(101) with 4.9 single silanols per nm², changing the ligands", "Adsorption of the compounds MMe3 on α-cristobalite SiO₂(101) with 4.9 single silanols per nm², changing the central atom M", "Adsorption of AlMe3 on hydroxylated crystalline oxides, changing the oxide", "Adsorption of AlMe3 on hydroxylated SiO₂, changing its form and face", "Adsorption of AlMe3 on the metals, nitrides and oxides that meet in selective deposition, changing the surface", "Adsorption of AlMe3 on α-cristobalite SiO₂(101), changing how the surface is ended"], "definition": "The energy of the slab with one adsorbate, less those of the relaxed clean slab and the free adsorbate, so that a negative one means binding. It has no zero-point, thermal or spin–orbit term.", "method": "Plane-wave PAW DFT, with a dipole correction and Gaussian smearing of 0.01 eV, extrapolated to none. r²SCAN+rVV10 relaxed the slabs at a cutoff of 570 eV with the Γ point. rev-vdW-DF2, RPBE-D3, HSE06-D3 and ωB97M-V are self-consistent single points on those structures, at 510 eV (570 for ωB97M-V). D3 is the dftd3 library's, with zero damping for RPBE and Becke–Johnson damping for HSE06. The free adsorbate is in a box, at Γ, relaxed from a conformer that the learned potential OrbMol chose. The DFT code's cutoffs are the middle of a smooth edge, and its single points have its search for lower electronic states. The slab's runs have no spin, and that with the adsorbate was tested for a magnetic state.", "slab": "The slab was cut from the bulk crystal, with two sheets of tetrahedra. Its lowest layers are held at the bulk's places, and their cut bonds are capped with H. Its top was annealed with the learned potential PET-MAD-S 1.6, and r²SCAN+rVV10 then chose among several forms. Its cell has 64 O, 32 Si and 16 H, and one adsorbate on one side, which is 0.61 per nm².", "search": "The learned potential PET-MAD with D3 and another learned potential proposed poses from 240 starts and 72 further moves. DFT took a few steps in 10 trials, and went on to relax 4. The search was for the whole molecule, and didn't look for its reactions, whose products may lie much lower. Starts were put in contact, so a barrier may lie between the gas and a structure here.", "known_errors": "Against 14 measured energies of small molecules on hydroxylated silica, r²SCAN+rVV10 failed our check. It missed them by 0.51 eV on average (95% of their mean), mostly binding too strongly, and changes between like cases by 0.30 eV (326%). The other methods' errors in the energies were 83% in rev-vdW-DF2, 78% in RPBE-D3, 101% in HSE06-D3 and 93% in ωB97M-V. All but one of those cases set a powder against the best site of a small patch of glass, which has deep hollows and strained Si. They leave out additions across a Si–O bond, by a rule made after the first results. On quartz, the one crystal, r²SCAN+rVV10's error was 5%. None of those adsorbates had Al. In 76 adsorptions of molecules on silicon and, less often, its oxide and nitride, mostly weak ones, the mean differences from our values corrected to CCSD(T) were 8% (0.05 eV) for r²SCAN+rVV10, 10% for rev-vdW-DF2, 12% for ωB97M-V, 15% for RPBE-D3 and 17% for HSE06-D3. In 70 random cases, two searches that were at least as thorough as this one differed by over 0.05 eV in five (by up to 1.2 eV, or about 50%), and in a sixth only one of them found a minimum with the molecule whole. So a lower structure is missed in a few per cent or more. In 25 cases, 1.3 to 2 times the area moved the energy by 0.02 eV on average (1%), and 0.19 at most. In 27 cases on nine crystalline faces, a slab half as thick again moved it by 0.01 eV on average (1%) and 0.08 at most, but on rutile TiO₂(110) the thickness moved it by up to 0.3 eV (12%).", "notes": ["The energies count from a single molecule, but its vapour can be largely dimers or larger clusters, from which it would bind less strongly."], "adsorption_energy_eV": {"r²SCAN+rVV10": -1.14, "rev-vdW-DF2": -0.96, "RPBE-D3": -0.87, "HSE06-D3": -1.16, "ωB97M-V": -1.11}, "agreement": "The 5 functionals agree on the sign. They span 0.29 eV, or 25% of r²SCAN+rVV10's value.", "the_same_from_half_of_Al2Me6_eV": {"r²SCAN+rVV10": -0.58, "rev-vdW-DF2": -0.52, "RPBE-D3": -0.46, "HSE06-D3": -0.63, "ωB97M-V": -0.62}, "log10_of_the_desorption_rate_per_s": {"about": "Only an estimate, which takes the binding energy for the barrier. Its prefactor of 1e16 per second is assumed, and could be off by two or three powers of ten. Each 0.1 eV of error in the energy is about another, and r²SCAN+rVV10 mostly binds too strongly, so the true rate is probably higher, and may lie outside the range. A reaction may come first.", "150 °C": {"r²SCAN+rVV10": 2, "range_over_the_functionals": [2, 6]}, "300 °C": {"r²SCAN+rVV10": 6, "range_over_the_functionals": [6, 8]}}, "in_r²SCAN+rVV10": {"geometry": {"about": "A bond here is a distance within 0.4 Å of the sum of two covalent radii, or 0.3 Å with H.", "binding": "Its Al is bonded to 1 O of the surface.", "bonds_to_the_surface": {"adsorbate Al (which had bonds to 3 C) to surface O (which had bonds to 1 H and 1 Si)": {"ang": [2.01], "bond_index_ICOBI": [0.33]}}, "height_of_its_lowest_C_over_the_outermost_O_ang": 1.36, "its_most_changed_bonds_free_and_adsorbed_ang": {"Al–C": [[1.953, 1.992], [1.953, 1.986], [1.953, 1.963]]}, "angles_free_and_adsorbed_deg": {"at its bonded Al": [[120.0, 120.0, 120.0], [116.9, 117.2, 118.5]]}, "largest_move_in_the_slab_but_for_H_ang": {"O": 0.47}, "shortest_distance_to_its_periodic_images_ang": 8.06}, "parts_of_the_energy_eV": {"straining_the_slab": 0.26, "straining_the_adsorbate": 0.22, "joining_the_two_in_those_shapes": -1.62}, "rVV10's_term_within_the_whole_eV": -0.25, "bader_charges_e": {"net_on_the_adsorbate's_atoms": 0.05, "at_its_closest_bonds_before_and_after": {"adsorbate Al (which had bonds to 3 C)": [2.35, 2.41], "surface O (which had bonds to 1 H and 1 Si)": [-1.45, -1.51]}}, "dipole_of_the_free_adsorbate_debye": 0.0, "shift_of_the_vacuum_level_on_adsorption_eV": 0.26, "structure": {"about": "In Å, from the slab's nearest atom, with z along the outward normal.", "cell_ang": [[12.857, 0.0, 0.0], [-2.052, 12.692, 0.0], [0.0, 0.0, 29.0]], "adsorbate": ["Al 3.57 -2.08 1.11", "C 2.14 -0.71 0.99", "H 2.15 0.01 1.82", "H 1.18 -1.23 1.02", "H 2.21 -0.13 0.06", "C 5.44 -1.49 0.78", "H 6.01 -1.42 1.71", "H 5.46 -0.50 0.30", "H 5.96 -2.20 0.13", "C 3.32 -3.58 2.37", "H 3.47 -3.27 3.41", "H 2.32 -4.01 2.32", "H 4.04 -4.39 2.19"], "nearest_atoms_of_the_slab": ["H 0.00 0.00 0.00", "O 3.05 -3.07 -0.56", "H 7.66 -0.59 -0.25", "H 2.74 -3.98 -0.45", "O 4.23 -1.36 -2.03", "O -0.79 0.04 -0.55", "O 1.63 -1.64 -2.36", "O 8.25 -0.21 -0.92", "H -1.00 -2.51 -0.75", "O 6.75 -1.33 -2.84", "O 5.48 0.93 -2.57", "O 0.60 1.80 -1.96", "Si 3.02 -2.40 -2.08", "Si 5.31 -0.62 -2.98", "H 3.99 -6.45 -0.61", "O -0.71 -3.41 -0.93", "O 3.10 1.97 -2.70", "H 5.79 2.95 -0.63", "O 5.39 -4.73 -2.41", "Si -0.65 0.78 -1.99", "Si 8.24 -0.90 -2.39", "O 4.88 2.98 -0.97", "O 7.97 -4.63 -1.95", "O 3.11 -6.43 -0.99"]}}, "orbital_levels_from_the_vacuum_eV": {"about": "A thin slab's edges differ from a thick crystal's, and may be those of either face. An empty level within 1.2 eV of the vacuum is left out.", "r²SCAN+rVV10": {"clean_slab_over_the_whole_zone": {"highest_filled": -8.31, "lowest_empty": -1.59}, "free_adsorbate": {"highest_filled": -6.51}, "with_the_adsorbate_on_the_mesh": {"highest_filled": -6.32, "lowest_empty": -1.78, "shares_of_those_on_the_adsorbate": [0.98, 0.06]}}, "HSE06": {"clean_slab_over_the_whole_zone": {"highest_filled": -9.17, "lowest_empty": -1.4}, "free_adsorbate": {"highest_filled": -7.15}, "with_the_adsorbate_on_the_mesh": {"highest_filled": -6.93, "lowest_empty": -1.57, "shares_of_those_on_the_adsorbate": [0.97, 0.1]}}}, "runs_below": "They are those on the slab with its adsorbate, and any that ran out of memory. The references' had like inputs, and are left out with their warnings. The first steps were stopped after six on purpose, which the DFT code can call a failure.", "run_times": ["relaxations with a learned potential, and not DFT, 2 runs (125 atoms): 1 to 19 s each on one shared H100.", "anneals by molecular dynamics, and relaxations with a learned potential, and not DFT (125 atoms): 16 s on one shared H100.", "search for poses with the learned potential PET-MAD-S 1.6.0 and D3 (125 atoms): 1,165 s on 16 vCPUs (AMD EPYC).", "r²SCAN+rVV10 first steps from several poses in the DFT code, 3 runs (125 atoms): 117 to 252 s each on 8 vCPUs (AMD EPYC).", "r²SCAN+rVV10 relaxation, 4 runs (125 atoms): 26 to 186 s each on 8 vCPUs (AMD EPYC).", "r²SCAN+rVV10 single point, 2 runs (125 atoms): 75 to 141 s each on 8 vCPUs (AMD EPYC).", "rev-vdW-DF2 and RPBE single points (125 atoms): 29 s on 8 vCPUs (AMD EPYC).", "HSE06 single point (125 atoms): 17 s on one H200.", "ωB97M-V single point (125 atoms): 29 s on one H200.", "run in the DFT code that needed more memory: 50 s on 8 vCPUs (AMD EPYC)."]}